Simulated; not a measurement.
{"formula": "ZrTiSnO6", "space_group": "P4_2nm", "property": "spin–orbit splittings at the band edges", "method": {"name": "r²SCAN with spin–orbit coupling", "program": "dft", "known_error": "In our tests on 11 semiconductors with no atom heavier than tellurium, r²SCAN's split-off energies were typically 5% under the measured ones (in Carrier and Wei, arXiv:cond-mat/0403409), while its gaps are usually too narrow, and its spin splittings have had only one test against measurement (Sakano et al., arXiv:1205.3005)."}, "notes": ["The bands, and so the gap, were made self-consistent with spin–orbit coupling, with no atom moved.", "The remaining notes are on the crystal's structure and ground state.", "The gap in r²SCAN is typically 20 to 30% too narrow, by our tests."], "values": {"r²SCAN_gap_without_the_coupling_eV": 2.51, "r²SCAN_gap_with_the_coupling_eV": 2.51, "valence_top_at": "Γ", "conduction_bottom_at": "Γ", "valence_spin_splitting_meV": 0, "valence_spin_splitting_coefficient_α_eV_Å": "under 0.05", "conduction_spin_splitting_meV": 0, "conduction_spin_splitting_coefficient_α_eV_Å": "under 0.05"}, "structure": {"cell": {"a": 4.747, "c": 9.418}, "sites": [["Zr", "2a", 0, 0, 0], ["Ti", "2a", 0, 0, 0.3313], ["Sn", "2a", 0, 0, 0.6669], ["O", "4c", 0.1888, 0.1888, 0.4948], ["O", "4c", 0.1922, 0.1922, 0.1763], ["O", "4c", 0.2048, 0.2048, 0.8312]], "relaxed_in": "r²SCAN", "starting_structure": "a calculated one from the Alexandria database"}, "ground_state": {"method": "r²SCAN", "program": "dft", "energy_above_hull_meV_per_atom": 62, "magnetic_order": "none"}, "notes_on_the_results": {"notes": ["Without the coupling, neither edge is a threefold level that lies clear of the other bands, so no split-off energy is given.", "Spins at the valence edge: the band's two branches lie within 1 meV of each other. Near Γ they have no splitting that is linear in k, or one with a coefficient under 0.05 eV Å.", "Spins at the conduction edge: the band's two branches lie within 1 meV of each other. Near Γ they have no splitting that is linear in k, or one with a coefficient under 0.05 eV Å."]}, "run_times": {"this_property": ["r²SCAN+SOC single point with band energies (18 atoms, 75 k-points, with a search for the band edges over many further k-points): 40 s on 16 vCPUs (AMD EPYC)."]}}